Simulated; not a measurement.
{"series": "Knocking F, kicked with any ligands of its own, off bare Ge(100), with buckled dimers (p(2×2)), along the normal, after a modification (8 in the cell, or 6.3 per nm²)", "what_changes": "the modifier, and with it the site", "about": "These values are gathered from the members' own records, and the series may have further members that aren't given here. A pair of members is compared in the methods that have both. The methods disagree on it if two put it in opposite orders, each by more than any stated margin, and it's otherwise too close to tell if one is within that margin. Signs are counted likewise. A percentage is null where the mean size is within the margin. Agreement between methods doesn't show that they're right.", "quantities": [{"quantity": "the least kick that takes it off, in eV", "methods_and_checks": ["Molecular dynamics in r²SCAN in VASP, on few k-points, with each threshold found to within 3%. Where surfaces are compared, each has one site, chosen for its few bonds to the host, and beside a foreign atom if any is. It needn't be the easiest site. A group's atoms all get the same velocity, and the threshold for a recoil of just one of them could be quite different. A sample was searched again in other functionals. Three thresholds in r²SCAN were checked against electron-beam damage. A threshold's largest part is the energy to free an atom, which was checked by 24 elements' cohesive energies, without zero-point or spin–orbit terms. In r²SCAN those are a mean of 0.36 eV (6%) off, and the differences between elements 0.51 eV (25%), of which 94% have the right sign. The three thresholds meet the marks that were set beforehand, but those differences miss theirs, of 20%, so a comparison between elemental solids is rough."], "members": [{"member": "added F: F from atom 72, with 1 bond to Ge", "r²SCAN": 5.09}, {"member": "added HF: HF from atom 80, with 0 bonds to the rest", "note": "Its own record lists doubts.", "r²SCAN": 1.36}]}, {"quantity": "the frozen removal energy, in eV", "methods_and_checks": ["In VASP, on few k-points. The energy to take the kicked atoms far away with every atom frozen, theirs and the slab's, as single points on the r²SCAN structure. The slab and the free atoms are each neutral, and each the lowest that a few starting spins led to. The other methods start from r²SCAN's electronic states, and only rVV10 has long-range dispersion. Nothing relaxes, so it's more than a desorption energy. It can't be measured."], "members": [{"member": "added F: F from atom 72, with 1 bond to Ge", "r²SCAN": 4.65, "r²SCAN+rVV10": 4.69, "PBEsol": 5.03, "RPBE": 4.46, "HSE06": 4.5}, {"member": "added HF: HF from atom 80, with 0 bonds to the rest", "note": "Its own record lists doubts.", "r²SCAN": 1.17, "r²SCAN+rVV10": 1.23, "PBEsol": 1.21, "RPBE": 0.79, "HSE06": 1.07}], "agreement": {"margin": 0.1, "all methods": {"on_each_member's_sign": {"agree": 2, "disagree": 0}, "on_each_pair's_order": {"agree": 1, "disagree": 0}}, "r²SCAN+rVV10 against r²SCAN": {"on_each_member's_sign": {"agree": 2, "disagree": 0}, "on_each_pair's_order": {"agree": 1, "disagree": 0}, "mean_difference": 0.05, "mean_absolute_difference_as_percent_of_the_mean_size": 1.7, "mean_absolute_difference_in_changes_between_members_as_percent_of_their_mean_size": 0.6}, "PBEsol against r²SCAN": {"on_each_member's_sign": {"agree": 2, "disagree": 0}, "on_each_pair's_order": {"agree": 1, "disagree": 0}, "mean_difference": 0.21, "mean_absolute_difference_as_percent_of_the_mean_size": 7.2, "mean_absolute_difference_in_changes_between_members_as_percent_of_their_mean_size": 9.8}, "RPBE against r²SCAN": {"on_each_member's_sign": {"agree": 2, "disagree": 0}, "on_each_pair's_order": {"agree": 1, "disagree": 0}, "mean_difference": -0.285, "mean_absolute_difference_as_percent_of_the_mean_size": 9.8, "mean_absolute_difference_in_changes_between_members_as_percent_of_their_mean_size": 5.5}, "HSE06 against r²SCAN": {"on_each_member's_sign": {"agree": 2, "disagree": 0}, "on_each_pair's_order": {"agree": 1, "disagree": 0}, "mean_difference": -0.125, "mean_absolute_difference_as_percent_of_the_mean_size": 4.3, "mean_absolute_difference_in_changes_between_members_as_percent_of_their_mean_size": 1.4}}}]}